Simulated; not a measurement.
{"formula": "LaTa3O9", "space_group": "C2/m", "property": "point defect", "of": {"defect": "Cl on O's site", "site": ["O", "4i", 0.3248, 0, 0.0004]}, "method": {"name": "r²SCAN supercell at one k-point, searched from several starting structures in PBEsol, corrected for its size, and set against HSE06's band edges", "program": "VASP 6.6.1, with our DFT code for the band edges and the permittivity, and pydefect 0.10.1 for the correction"}, "notes": ["Only the nearest neighbours are listed, so longer bonds may be left out. In such a compound of Ta, HSE06's gap may be too wide as well as too narrow, and the levels' depths err with it. The edges' error also passes into the formation energies of charged states, and of those with a shallow or localised carrier.", "The remaining notes are on the crystal's structure and ground state.", "The gap in r²SCAN is typically 20 to 30% too narrow, by our tests."], "caution": "Some of these results are doubtful; see the notes after them.", "values": {"host_band_gap_eV": 3.79, "stable_charges": [1, 0], "transition_levels": [{"charges": "+1/0", "above_valence_band_eV": 3.79, "below_conduction_band_eV": 0.0, "kind": "shallow donor"}], "formation_energy_with_fermi_level_at_valence_band_top_eV": {"+1": -2.06, "0": 1.73}, "formation_energy_with_fermi_level_in_mid_gap_eV": -0.16, "growth_for_these_energies": {"favours_the_defect": "most", "chemical_potentials_from_elements_at_0_K_eV": {"Cl": -2.61, "O": -4.37}, "in_equilibrium_with": ["the phases into which the crystal would decompose, in its place", "elemental Ta", "solid LaTa₇O₁₉ from the Materials Project", "solid LaTaO₄ from the Materials Project", "solid La₂Ta₂O₇Cl₂ (structure by analogy)"]}}, "structure": {"cell": {"a": 16.651, "b": 5.541, "c": 9.689, "beta": 125.02}, "sites": [["La", "4i", 0.1681, 0, 0.0008], ["Ta", "4i", 0.0846, 0, 0.2518], ["Ta", "4i", 0.2473, 0, 0.734], ["Ta", "4i", 0.424, 0, 0.26], ["O", "2a", 0, 0, 0], ["O", "2d", 0, 0.5, 0.5], ["O", "4i", 0.1656, 0, 0.4963], ["O", "4i", 0.3248, 0, 0.0004], ["O", "8j", 0.0091, 0.2406, 0.7673], ["O", "8j", 0.165, 0.2412, 0.233], ["O", "8j", 0.1734, 0.2495, 0.7703]], "relaxed_in": "r²SCAN", "starting_structure": "a calculated one from the Materials Project"}, "ground_state": {"method": "r²SCAN", "program": "our DFT code", "energy_above_hull_meV_per_atom": 16, "magnetic_order": "none"}, "notes_on_the_results": {"notes": ["Charges from +1 to −1 were calculated, in a supercell of 78 atoms whose images lie 9.7 Å apart. There, at one mean-value k-point, away from Γ, VASP relaxed twelve defect structures with PBEsol, and then, with r²SCAN, the best at each charge that the defect held. A relaxation stops, often at its first step in the second functional, once it is predicted to gain under 4 meV more in the first or 8 meV in the second, and that gain is counted. One that runs out of steps may have up to 50 meV left. The size correction (after Kumagai and Oba) uses a static permittivity of 58 to 131 by axis. Of three sites it is on the one that is lowest at a charge of +1, by 0.15 and 0.60 eV in PBEsol. Its other charges were started only there, and on another site its levels may differ. Of the seven sites that O has, only three were calculated.", "Aligned by the mean electrostatic potential, HSE06's valence-band top lies 0.70 eV below r²SCAN's, and its conduction-band bottom 0.26 eV above r²SCAN's, whose gap is 2.83 eV with the supercell's settings. These values leave out spin–orbit coupling, which narrows the ground state's gap by 0.05 eV. Unless it is said below, a deep level stays put while those edges move, so its depth changes by that edge's shift.", "The level (+1/0) is shallow: no deeper state of its electron was found by a search that began in PBEsol, and a hydrogen-like model with a calculated band mass of 0.51 free-electron masses binds it by under 0.01 eV.", "At a charge of +1, it has 2 Ta at 2.53 Å, 4 O at 2.72 Å and 2 La at 3.05 Å, where O had 2 Ta at 2.07 to 2.12 Å, 3 La at 2.61 to 2.77 Å and 4 O at 2.76 Å (of which 1 La is now 3.77 Å away), and lies 1.1 Å off the site.", "These energies put the crystal 8 meV per atom above its competing phases of other formulas, which is within the functional's error, so it is taken as level with them, which narrows the chemical potentials' range or fixes them.", "At a charge of −1 the extra electrons spread widely from each of the search's usual starting structures that settled in PBEsol, whose conduction band lies too low. So four distorted starting structures were relaxed again at a k-point where that band lies 0.39 eV higher. None gave a settled structure with those electrons localised in the gap. A DX centre isn't ruled out.", "Cl₂ and O₂ are taken as no richer than at 1000 K and 1 bar, and all else is at 0 K. With the Fermi level less than 2.06 eV above the valence-band top its energy is below zero, so it would form until it had pushed the Fermi level back. The supercell's shape and volume were held, and the strain around this Cl reaches its images, so the formation energies may be too high or too low.", "The remaining notes are on the crystal's structure and ground state.", "The crystal lies 16 meV per atom above another structure of this formula, one built by analogy with a form of PrTa₃O₉, in space group P2_1/m.", "Another structure of this formula, a measured one (COD 1540895) in space group Pnma, lies 12 meV per atom below the crystal."], "on_the_method": {"known_error": "Twenty donors' levels were 0.15 eV from measured ones on average, but the seven deeper than 0.1 eV were 0.4 off and the worst 1.4; formation energies were 0.5 eV off for Schottky and Frenkel pairs, nearly all in halides, and a like calculation of neutral oxygen vacancies was 0.8 eV off."}}, "run_times": {"this_property": ["Our DFT code, r²SCAN single point (26 atoms, 36 k-points): 16 s on 4 vCPUs (AMD EPYC).", "Our DFT code, HSE06 single point with band energies (26 atoms, 36 k-points, bands at 4 k-points): 4.8 min on 16 vCPUs (AMD EPYC).", "Our DFT code, r²SCAN single point with band energies (26 atoms, 72 k-points, bands at 4 k-points): 10 s on 16 vCPUs (AMD EPYC).", "Our DFT code, r²SCAN DFPT Γ-point phonons, permittivity and Born charges with their ground state (26 atoms, 36 k-points, further k-points of its own for the field's response): 1.9 min on 16 vCPUs (AMD EPYC).", "Our DFT code, r²SCAN DFPT Γ-point phonons with their ground state (26 atoms, 108 k-points): 2.4 min on 16 vCPUs (AMD EPYC).", "pydefect, finite-size charge corrections, 13 runs: 2 to 3 s each on 4 vCPUs, summing to 27 s.", "Its runs, timed or not, include those on the perfect crystal, and any on an element, but not those behind its hull of competing phases."]}}